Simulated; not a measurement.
{"formula": "BaCu6Ge2", "space_group": "P4/mmm", "property": "electric field gradients and quadrupole couplings", "method": {"name": "r²SCAN", "program": "dft", "known_error": "In our tests on 74 crystals, 83 quadrupole couplings of various elements lay typically 10% from the measured ones, and within 25% four times in five, though small ones can be far off."}, "notes": ["The gradients are for atoms at rest. Vzz is the tensor's principal value of largest size. A coupling is the size of eQVzz/h, for the isotope's tabulated quadrupole moment Q (Stone, IAEA, INDC(NDS)-0833, 2021). A site's number counts its element's sites in the structure's order."], "caution": "Some of these results are doubtful; see the notes after them.", "values": {"sites": {"Ba": {"Vzz_1e21_V_per_m2": -5.01, "asymmetry": 0.0, "isotope": "137Ba", "quadrupole_coupling_size_MHz": 28.6, "highest_NQR_line_MHz": 14.3}, "Cu1": {"Vzz_1e21_V_per_m2": 2.01, "asymmetry": 0.0, "Vzz_axis": "along c", "isotope": "63Cu", "quadrupole_coupling_size_MHz": 10.7, "highest_NQR_line_MHz": 5.36}, "Cu2": {"Vzz_1e21_V_per_m2": 0.39, "asymmetry": 0.0, "Vzz_axis": "along c (towards a neighbouring Ge)", "isotope": "63Cu", "quadrupole_coupling_size_MHz": 2.06, "highest_NQR_line_MHz": 1.03}, "Cu3": {"Vzz_1e21_V_per_m2": -1.71, "asymmetry": 0.53, "Vzz_axis": "at right angles to c", "isotope": "63Cu", "quadrupole_coupling_size_MHz": 9.09, "highest_NQR_line_MHz": 4.76}, "Ge": {"Vzz_1e21_V_per_m2": 2.42, "asymmetry": 0.0, "isotope": "73Ge", "quadrupole_coupling_size_MHz": 11.4, "highest_NQR_line_MHz": 1.91}}}, "structure": {"cell": {"a": 4.147, "c": 8.926}, "sites": [["Ba", "1a", 0, 0, 0], ["Cu", "1b", 0, 0, 0.5], ["Cu", "1d", 0.5, 0.5, 0.5], ["Cu", "4i", 0, 0.5, 0.3454], ["Ge", "2h", 0.5, 0.5, 0.2086]], "relaxed_in": "r²SCAN", "starting_structure": "a calculated one from the Alexandria database"}, "ground_state": {"method": "r²SCAN", "program": "dft", "energy_above_hull_meV_per_atom": 68, "magnetic_order": "none"}, "notes_on_the_results": {"notes": ["At Cu2, a coarser mesh of k-points changes the gradient by 11%.", "By Löwdin's projections, Cu1's d orbitals hold 9.83 electrons, and dxy + dx²−y² − (dxz + dyz)/2 − dz² is −0.02, with z along the axis of Vzz; Cu2's d orbitals hold 9.74 electrons, and dxy + dx²−y² − (dxz + dyz)/2 − dz² is +0.05, with z along the axis of Vzz; Cu3's d orbitals hold 9.75 electrons, and dxy + dx²−y² − (dxz + dyz)/2 − dz² is +0.05, with z along the axis of Vzz. These counts move charge from anions to cations, so they compare only between sites with like neighbours, and to about 0.03 electron. A positive imbalance makes Vzz more positive, but uneven p orbitals, which aren't counted, often outweigh it.", "At Ba and Ge, a coarser mesh of k-points may change the gradient by up to a quarter, or by 0.04 × 10²¹ V/m² where it is small."]}, "run_times": {"this_property": ["r²SCAN single point with electric field gradients (9 atoms, 2,700 k-points): 20 s on 16 vCPUs (AMD EPYC).", "r²SCAN single point with electric field gradients (9 atoms, 1,210 k-points): 35 s on 4 vCPUs (AMD EPYC).", "r²SCAN single point (9 atoms, 576 k-points): 32 s on 4 vCPUs (AMD EPYC).", "Together these used 9.8 vCPU-minutes."]}}